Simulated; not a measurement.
{"formula": "La(CN2)Cl", "space_group": "P2_1/m", "property": "point defect", "of": {"defect": "interstitial H"}, "method": {"name": "r²SCAN supercell at one k-point, searched from several starting structures in PBEsol, corrected for its size, and set against HSE06's band edges", "program": "VASP 6.6.1, with our DFT code for the band edges and the permittivity, and pydefect 0.10.1 for the correction", "known_error": "Hydrogen's levels were 0.07 eV from measured ones on average in eight semiconductors, though in wide gaps it came out deep where a shallow state is also seen; formation energies were 0.5 eV off for Schottky and Frenkel pairs, nearly all in halides, and a like calculation of neutral oxygen vacancies was 0.8 eV off."}, "notes": ["Charges from +1 to −1 were calculated, in a supercell of 60 atoms whose images lie 9.7 Å apart. There, at one mean-value k-point, away from Γ, VASP relaxed eleven defect structures with PBEsol, and then, with r²SCAN, the best at each charge that the defect held. A relaxation stops, often at its first step in the second functional, once it is predicted to gain under 4 meV more in the first or 8 meV in the second, and that gain is counted. One that runs out of steps may have up to 50 meV left. The size correction (after Kumagai and Oba) uses a static permittivity of 11.7 to 17.7 by axis.", "Only its likeliest places were calculated, so a lower one may have been missed. Only the nearest neighbours are listed, so longer bonds may be left out. HSE06 often makes so wide a gap too narrow, by a few tenths of an eV or, in the widest, by over 2 eV, so levels may lie further from one edge or both than is given, and one just inside the true gap may be missed. The edges' error also passes into the formation energies of charged states, and of those with a shallow or localised carrier.", "The remaining notes are on the crystal's structure and ground state.", "The gap in r²SCAN is typically 20 to 30% too narrow, by our tests."], "caution": "Some of these results are doubtful; see the notes after them.", "values": {"host_band_gap_eV": 4.66, "stable_charges": [1, -1], "transition_levels": [{"charges": "+1/-1", "above_valence_band_eV": 2.98, "below_conduction_band_eV": 1.68}], "formation_energy_with_fermi_level_at_valence_band_top_eV": {"+1": -0.61, "0": 2.64, "-1": 5.35}, "formation_energy_with_fermi_level_in_mid_gap_eV": 1.72, "growth_for_these_energies": {"favours_the_defect": "most", "chemical_potentials_from_elements_at_0_K_eV": {"H": -0.71}, "in_equilibrium_with": ["H₂ gas at 1000 K and 1 bar"]}, "capture_of_a_carrier": {"charge_before": -1, "captures": "hole", "zero_phonon_line_eV": 2.71, "relaxation_energy_eV": 2.02, "mean_phonon_energy_meV": 25, "huang_rhys_factor": 79.4, "classical_barrier_to_nonradiative_capture_eV": 0.06, "emission_peak_if_radiative_eV": null, "emission_width_at_300_K_eV": null}}, "structure": {"cell": {"a": 5.338, "b": 4.035, "c": 7.589, "beta": 100.43}, "sites": [["La", "2e", 0.1781, 0.25, 0.236], ["C", "2e", 0.3466, 0.25, 0.8588], ["N", "2e", 0.1225, 0.25, 0.881], ["N", "2e", 0.5676, 0.25, 0.841], ["Cl", "2e", 0.7445, 0.25, 0.4567]], "relaxed_in": "r²SCAN", "starting_structure": "a measured one from the Crystallography Open Database"}, "ground_state": {"method": "r²SCAN", "program": "our DFT code", "energy_above_hull_meV_per_atom": 0, "magnetic_order": "none"}, "notes_on_the_results": {"notes": ["Aligned by the mean electrostatic potential, HSE06's valence-band top lies 0.47 eV below r²SCAN's, and its conduction-band bottom 0.47 eV above r²SCAN's, whose gap is 3.72 eV with the supercell's settings. Unless it is said below, a deep level stays put while those edges move, so its depth changes by that edge's shift.", "The level (+1/−1) takes more than one electron at once (negative U), and there the charge 0 lies 0.27 eV higher.", "At a charge of +1, it has 1 N at 1.04 Å. At a charge of −1, it has 2 C at 2.15 Å, 2 La at 2.33 Å, 1 Cl at 2.46 Å and 5 N at 2.51 to 2.59 Å.", "At a charge of −1 the defect can capture a hole from the valence-band top, which frees 2.71 eV. The atoms then move, by 8.0 amu^½ Å in mass-weighted distance, and give 2.02 eV to phonons, so the emission peaks at 0.69 eV. Of that relaxation, 0.27 eV is the correction for the cell's size, mostly for the ions' polarisation beyond it. The motion and its forces are only those within the cell. By the forces that set off that motion, the phonons' mean energy is 25 meV, and so the Huang–Rhys factor is 79. That makes the band 0.53 eV wide at half its height in the cold, and 0.79 eV at 300 K. The two states' parabolas cross 0.06 eV up, which is the classical barrier to capture without light. Any error in HSE06's gap passes into these energies. This capture is at the level (0/−1), 2.71 eV above the valence-band top and 1.95 eV below the conduction-band bottom. That isn't among the levels above, since the state at a charge of 0 misses being stable by 0.27 eV where it comes nearest. In that state, with one unpaired electron and 57% of the atoms' spin on one C, it has 1 N at 1.03 Å. Stiff modes rule the phonons' mean energy, so the Huang–Rhys factor is a lower bound. By these energies so much of what the capture frees goes to phonons that it would hardly give light, so its peak and width are only for information. The hole is taken from its band's edge, though by this method it first traps itself in this crystal, by 0.41 eV, which would lower the zero-phonon line by as much. In our tests in GaN, this method's emission peaks were 0.15 to 0.9 eV too low.", "Much of the conduction-band bottom lies on La, whose 4f levels r²SCAN misplaces, so the defect's levels are less sure than usual.", "H₂ is taken as no richer than at 1000 K and 1 bar, and all else is at 0 K. Steam and hydrogen's other gaseous compounds are counted only as solids at 0 K, so in a crystal that hydrogen reduces easily the true formation energy is higher. With the Fermi level less than 0.61 eV above the valence-band top its energy is below zero, so it would form until it had pushed the Fermi level back."]}, "run_times": {"this_property": ["Our DFT code, r²SCAN single point (10 atoms, 60 k-points): 7 s on 4 vCPUs (Intel Xeon 6975P-C).", "Our DFT code, HSE06 single point with band energies (10 atoms, 36 k-points, bands at 3 k-points): 48 s on 16 vCPUs (Intel Xeon).", "Our DFT code, r²SCAN single point with band energies (10 atoms, 120 k-points, bands at 4 k-points): 4 s on 4 vCPUs (AMD EPYC).", "Our DFT code, r²SCAN DFPT Γ-point phonons, permittivity and Born charges with their ground state (10 atoms, 60 k-points, further k-points of its own for the field's response): 21 s on 16 vCPUs (AMD EPYC).", "pydefect, finite-size charge corrections, 12 runs: 2 s each on 4 vCPUs, summing to 24 s.", "Its runs, timed or not, include those on the perfect crystal, and any on an element, but not those behind its hull of competing phases."]}}